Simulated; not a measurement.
{"formula": "Ag2HfF6", "space_group": "P-62m", "property": "band gap", "method": {"name": "HSE06, without phonons or spin–orbit coupling, but for the values that name the coupling", "program": "dft", "known_error": "In our tests on ten ionic halides to which it gave 4 to 6 eV, HSE06 was 1.1 to 2.6 eV narrower than the measured band gap."}, "notes": ["The change that spin–orbit coupling makes to the gap is from HSE06 made self-consistent with it."], "caution": "The crystal's structure or ground state is in some doubt; see the notes after the results.", "structure": {"cell": {"a": 6.143, "c": 3.411}, "sites": [["Ag", "2c", "1/3", "2/3", 0], ["Hf", "1b", 0, 0, 0.5], ["F", "3f", 0.2279, 0, 0], ["F", "3g", 0.664, 0, 0.5]], "relaxed_in": "r²SCAN", "starting_structure": "a calculated one, made by putting other elements into a structure from the Materials Project or the Crystallography Open Database and relaxing it with the learned potential PET-OMat"}, "values": {"band_gap_eV": 4.57, "gap_type": "indirect, but nearly direct", "valence_top_at": "A", "conduction_bottom_at": "Γ", "least_direct_gap_eV": 4.59, "least_direct_gap_at": "Γ", "band_gap_with_spin_orbit_eV": 4.34, "gap_type_with_spin_orbit": "indirect", "least_direct_gap_with_spin_orbit_eV": 4.38}, "ground_state": {"method": "r²SCAN", "program": "dft", "energy_above_hull_meV_per_atom": 15, "band_gap_eV": 3.02, "band_gap_with_spin_orbit_eV": 2.81, "magnetic_order": "none"}, "notes_on_the_results": {"notes": ["The remaining notes are on the crystal's structure and ground state.", "The crystal lies 15 meV per atom above another structure of this formula, one built by analogy with a form of K₂HfF₆, in space group C2/c."]}, "run_times": {"this_property": ["HSE06 single point with band energies, 2 runs (9 atoms): 12 s (45 k-points, bands at 1 k-point) and 14 s (54 k-points, bands at 3 k-points) on 16 vCPUs.", "HSE06+SOC single point with band energies (9 atoms, 45 k-points, bands at 1 k-point): 65 s on 16 vCPUs (AMD EPYC).", "Together these used 24 vCPU-minutes."]}}